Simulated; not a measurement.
{"formula": "ScOCl", "space_group": "Pmmn", "property": "Bader charges", "method": {"name": "r²SCAN+rVV10, with Bader's analysis of the density", "program": "our DFT code", "known_error": "In our tests on over 100 crystals, our DFT code's and VASP's mean charges of an element differed by 0.01 e in the median, and by about 0.3 e at most, in perchlorates, where our DFT code's match a calculation with all the electrons."}, "notes": ["A Bader charge is not an oxidation state: in a salt it's usually smaller, and in an alloy it also counts how the atoms share the space.", "Our own script averages the atoms' charges, and gives any maximum of the density on a bond between two like atoms of a non-metal or metalloid to those atoms.", "The remaining notes are on the crystal's structure and ground state.", "The gap in r²SCAN+rVV10 is typically 20 to 30% too narrow, by our tests."], "values": {"mean_charges_e": {"Sc": 2.07, "O": -1.37, "Cl": -0.7}, "mean_basin_volumes_Å3": {"Sc": 8.9, "O": 14.2, "Cl": 32.0}}, "structure": {"origin_choice": 2, "cell": {"a": 3.46, "b": 3.941, "c": 8.097}, "sites": [["Sc", "2a", 0.25, 0.25, 0.1162], ["O", "2b", 0.25, 0.75, 0.0384], ["Cl", "2b", 0.25, 0.75, 0.6606]], "relaxed_in": "r²SCAN+rVV10", "starting_structure": "a calculated one from the Materials Cloud three-dimensional crystals database, as copied in the data set Massive Atomic Diversity"}, "ground_state": {"method": "r²SCAN+rVV10", "program": "our DFT code", "energy_above_hull_meV_per_atom": 18, "magnetic_order": "none"}, "notes_on_the_results": {"notes": ["The remaining notes are on the crystal's structure and ground state.", "The crystal lies 18 meV per atom above another structure of this formula, one built by analogy with a form of YOCl, in space group R-3m."]}, "run_times": {"this_property": ["Our DFT code, r²SCAN+rVV10 single point with Bader charges (6 atoms, 336 k-points): 10 s on 4 vCPUs (AMD EPYC)."]}}